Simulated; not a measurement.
{"material": "amorphous Si₀.₉Ti₀.₁O₁.₇₁N₀.₁₉ on 4H-SiC", "family": "amorphous insulators on GaN and silicon carbide", "design": {"channel": "4H-SiC", "host": "Si", "guest": "Ti", "share": 0.1, "nitrogen": 0.1}, "what": "one cell of amorphous Si₀.₉Ti₀.₁O₁.₇₁N₀.₁₉", "formula": "Ti4N8O68Si36", "method": "Quenched from the melt with the learned potential PET-MAD, which also gave the vibrations, and relaxed with its cell in r²SCAN (our DFT code). The gap with vibrations is from one snapshot, so its difference from the gap at rest is noisy. A gap is at Γ. It passes over one filled level for every 20 anions, and up to as many empty ones that are spread over fewer than ten atoms. The optical permittivity is from r²SCAN in VASP.", "check_against_measurements": {"summary": "Barriers for holes were compared with 18 photoemission values from three groups, mostly of simple oxides on GaN. A change of insulator within one group's values was 0.63 eV off, against 1.03 eV for predicting no change, but among the metal oxides alone it was hardly better than predicting no change. Barriers for electrons failed the same check (1.6 eV off, no better than no change), and oxynitrides, the interface's own dipole and the other properties are unchecked.", "properties": {"barrier for holes": {"bar": "missed, with an error in a change of 0.63 eV, where 0.5 was allowed and predicting no change gives 1.03", "least_change_taken_as_resolved": "0.65 eV"}}, "failed": {"barrier for electrons": "an error in a change of 1.63 eV, against a bar of 0.50 and 1.60 for predicting no change"}}, "caveats": ["The hybrid's gaps of these glasses can miss those of real films by about 2 eV either way. Silica's is 9.9 eV against a measured 8.9 (Afanas'ev and Stesmans, 2000), and MgO's barriers on GaN are 2.3 eV for holes and 0.1 for electrons, against a measured 1.2 and 2.8 (Supardan and colleagues, 2019)."], "caution": "Some of these results are doubtful; see the notes after them.", "quench_ps": 13.8, "partly_crystallised": false, "density_g_cm3": 2.306, "optical_permittivity_zz": 2.413, "gap_ev": {"r2scan": 4.135, "hse06": 5.402, "dielectric_dependent_pbe0": 7.881, "dielectric_dependent_pbe0_with_vibrations": 7.53}, "cations": {"Si": {"anions_around": 3.972, "median_bond_angstrom": 1.625}, "Ti": {"anions_around": 4.75, "median_bond_angstrom": 1.854}}, "largest_force_left_ev_angstrom": 0.026, "structure_from_learned_potential": {"lattice_angstrom": [[12.025, 0.0, 0.0], [0.0, 12.025, 0.0], [0.0, 0.0, 12.025]], "sites_fractional": [["O", 0.782, 0.1784, 0.7955], ["Ti", 0.9522, 0.9555, 0.403], ["O", 0.9341, 0.18, 0.6415], ["Si", 0.0984, 0.0689, 0.8226], ["Si", 0.1062, 0.8678, 0.258], ["O", 0.8898, 0.6399, 0.3317], ["O", 0.7066, 0.475, 0.6832], ["Si", 0.4882, 0.2307, 0.2717], ["Si", 0.0113, 0.8256, 0.8459], ["O", 0.2816, 0.2602, 0.0572], ["O", 0.8509, 0.6452, 0.655], ["O", 0.7447, 0.4923, 0.2725], ["N", 0.5219, 0.5689, 0.7917], ["O", 0.297, 0.824, 0.0276], ["Si", 0.5899, 0.9932, 0.946], ["N", 0.9617, 0.5991, 0.1231], ["O", 0.4683, 0.7114, 0.4395], ["Si", 0.5267, 0.9934, 0.1981], ["O", 0.1428, 0.0873, 0.0916], ["O", 0.3162, 0.2781, 0.7223], ["O", 0.6642, 0.2889, 0.5752], ["Ti", 0.275, 0.4101, 0.3648], ["O", 0.6405, 0.6604, 0.5811], ["Si", 0.4254, 0.523, 0.7023], ["O", 0.2178, 0.4208, 0.2154], ["O", 0.1947, 0.135, 0.8891], ["Si", 0.7725, 0.5863, 0.3675], ["Si", 0.9862, 0.6492, 0.6634], ["O", 0.1349, 0.3906, 0.85], ["Si", 0.3608, 0.6414, 0.4805], ["O", 0.0401, 0.6597, 0.5392], ["Si", 0.9076, 0.2109, 0.7694], ["Si", 0.4478, 0.5723, 0.1089], ["O", 0.1044, 0.2008, 0.506], ["N", 0.4822, 0.4062, 0.6372], ["Si", 0.6668, 0.2053, 0.8547], ["O", 0.1383, 0.4073, 0.4286], ["O", 0.3757, 0.3081, 0.2571], ["O", 0.3405, 0.051, 0.017], ["O", 0.6182, 0.8584, 0.4867], ["Si", 0.2275, 0.3796, 0.7502], ["O", 0.8322, 0.8727, 0.4286], ["Si", 0.5983, 0.7275, 0.471], ["O", 0.9287, 0.3417, 0.7859], ["Si", 0.1695, 0.3174, 0.5244], ["O", 0.476, 0.1874, 0.5829], ["Si", 0.893, 0.4936, 0.0472], ["Si", 0.1145, 0.6991, 0.4351], ["O", 0.1024, 0.6257, 0.3218], ["O", 0.7186, 0.1544, 0.1953], ["O", 0.027, 0.8071, 0.1669], ["N", 0.5744, 0.0538, 0.0745], ["Si", 0.6337, 0.1804, 0.0965], ["Si", 0.5878, 0.2009, 0.506], ["O", 0.481, 0.9155, 0.9243], ["O", 0.9881, 0.4479, 0.289], ["O", 0.5521, 0.27, 0.1579], ["O", 0.0874, 0.9374, 0.8509], ["O", 0.5505, 0.2583, 0.3866], ["Si", 0.0428, 0.1188, 0.5919], ["O", 0.6123, 0.3103, 0.7925], ["O", 0.6516, 0.0863, 0.482], ["O", 0.0359, 0.7489, 0.9554], ["O", 0.3819, 0.4576, 0.0791], ["N", 0.4369, 0.8943, 0.1539], ["O", 0.6266, 0.95, 0.2776], ["O", 0.3057, 0.4881, 0.76], ["O", 0.244, 0.7099, 0.4684], ["O", 0.0714, 0.2401, 0.2259], ["Si", 0.6799, 0.5077, 0.1584], ["Si", 0.7804, 0.8144, 0.9269], ["Si", 0.3948, 0.2938, 0.6085], ["N", 0.7468, 0.5102, 0.0405], ["O", 0.7817, 0.5254, 0.4858], ["O", 0.9248, 0.1074, 0.1509], ["O", 0.8707, 0.2697, 0.2895], ["O", 0.9292, 0.373, 0.1009], ["O", 0.4648, 0.0981, 0.2632], ["Si", 0.24, 0.1383, 0.0148], ["Si", 0.8384, 0.1466, 0.2474], ["Si", 0.7452, 0.5781, 0.6053], ["Ti", 0.6134, 0.5958, 0.8988], ["O", 0.8804, 0.8576, 0.8468], ["O", 0.6734, 0.6771, 0.3683], ["O", 0.1411, 0.3681, 0.6452], ["O", 0.032, 0.7555, 0.7329], ["O", 0.8408, 0.0594, 0.35], ["N", 0.0658, 0.9999, 0.2811], ["O", 0.5524, 0.5271, 0.1868], ["O", 0.9835, 0.1337, 0.8497], ["O", 0.2333, 0.8275, 0.2406], ["O", 0.3828, 0.6114, 0.6083], ["O", 0.9476, 0.501, 0.9247], ["Si", 0.3106, 0.3613, 0.1415], ["Si", 0.0105, 0.442, 0.8214], ["Si", 0.0553, 0.1076, 0.1903], ["Si", 0.6168, 0.3728, 0.6715], ["O", 0.0016, 0.0072, 0.5312], ["O", 0.7013, 0.9206, 0.9462], ["O", 0.5937, 0.0919, 0.8539], ["O", 0.6841, 0.2361, 0.9861], ["N", 0.3087, 0.313, 0.4977], ["O", 0.512, 0.631, 0.0093], ["O", 0.0687, 0.8217, 0.3863], ["Si", 0.3346, 0.794, 0.158], ["Si", 0.3874, 0.9258, 0.0202], ["O", 0.1259, 0.0833, 0.6916], ["O", 0.0232, 0.537, 0.7269], ["Si", 0.99, 0.5785, 0.2629], ["Ti", 0.6998, 0.9596, 0.4106], ["Si", 0.9668, 0.7332, 0.0711], ["Si", 0.9707, 0.3332, 0.2247], ["O", 0.3711, 0.6645, 0.1727], ["O", 0.3495, 0.5343, 0.3989], ["O", 0.8409, 0.7771, 0.0441], ["O", 0.7096, 0.7141, 0.8747]]}, "structure_after_r2scan": {"lattice_angstrom": [[12.005, 0.045, -0.123], [0.045, 11.897, 0.021], [-0.123, 0.021, 12.116]], "sites_fractional": [["O", 0.7841, 0.1727, 0.8051], ["Ti", 0.9537, 0.9542, 0.4026], ["O", 0.9296, 0.176, 0.646], ["Si", 0.1026, 0.0678, 0.8223], ["Si", 0.1097, 0.8684, 0.2589], ["O", 0.8881, 0.6464, 0.3286], ["O", 0.71, 0.4733, 0.6768], ["Si", 0.4872, 0.2297, 0.2699], ["Si", 0.0115, 0.8254, 0.8468], ["O", 0.2739, 0.263, 0.0581], ["O", 0.8506, 0.6479, 0.6525], ["O", 0.7473, 0.4952, 0.2701], ["N", 0.529, 0.5626, 0.7936], ["O", 0.2939, 0.8244, 0.0318], ["Si", 0.5854, 0.9936, 0.9455], ["N", 0.9625, 0.6, 0.1232], ["O", 0.4654, 0.7134, 0.4393], ["Si", 0.5305, 0.9907, 0.1971], ["O", 0.1337, 0.0907, 0.0857], ["O", 0.3173, 0.276, 0.7183], ["O", 0.6652, 0.2873, 0.5734], ["Ti", 0.2724, 0.41, 0.3656], ["O", 0.6395, 0.659, 0.5772], ["Si", 0.4288, 0.5213, 0.7036], ["O", 0.2164, 0.4258, 0.2158], ["O", 0.2016, 0.1316, 0.8881], ["Si", 0.773, 0.5902, 0.3652], ["Si", 0.9858, 0.6499, 0.6635], ["O", 0.1376, 0.3881, 0.8464], ["Si", 0.3615, 0.6417, 0.4844], ["O", 0.0401, 0.6609, 0.5411], ["Si", 0.9071, 0.2082, 0.7731], ["Si", 0.4476, 0.5712, 0.1074], ["O", 0.096, 0.2032, 0.5081], ["N", 0.4824, 0.4045, 0.6355], ["Si", 0.6668, 0.2047, 0.8564], ["O", 0.1364, 0.4076, 0.4262], ["O", 0.3719, 0.3052, 0.2565], ["O", 0.3384, 0.0524, 0.0305], ["O", 0.6184, 0.8599, 0.4854], ["Si", 0.2294, 0.3793, 0.7474], ["O", 0.8351, 0.8703, 0.4288], ["Si", 0.5966, 0.7283, 0.4684], ["O", 0.9275, 0.3408, 0.7876], ["Si", 0.1674, 0.3172, 0.5233], ["O", 0.4779, 0.1847, 0.579], ["Si", 0.8943, 0.4941, 0.0466], ["Si", 0.1138, 0.699, 0.4379], ["O", 0.1012, 0.6253, 0.3255], ["O", 0.7153, 0.1583, 0.1972], ["O", 0.0308, 0.8068, 0.1676], ["N", 0.5745, 0.0526, 0.0742], ["Si", 0.6305, 0.1815, 0.0962], ["Si", 0.588, 0.2005, 0.5029], ["O", 0.4742, 0.9175, 0.926], ["O", 0.9842, 0.45, 0.29], ["O", 0.5468, 0.2705, 0.156], ["O", 0.0907, 0.9354, 0.8508], ["O", 0.5488, 0.2603, 0.3848], ["Si", 0.039, 0.119, 0.5939], ["O", 0.6177, 0.3105, 0.7892], ["O", 0.6541, 0.0864, 0.4771], ["O", 0.0367, 0.7484, 0.9564], ["O", 0.3797, 0.4566, 0.0797], ["N", 0.4405, 0.8903, 0.1546], ["O", 0.6333, 0.9459, 0.2745], ["O", 0.3092, 0.4873, 0.7593], ["O", 0.2433, 0.7095, 0.4733], ["O", 0.0711, 0.2407, 0.228], ["Si", 0.682, 0.5078, 0.1557], ["Si", 0.7814, 0.8164, 0.9254], ["Si", 0.395, 0.291, 0.606], ["N", 0.7469, 0.5116, 0.0385], ["O", 0.7854, 0.5284, 0.4826], ["O", 0.9212, 0.1092, 0.1508], ["O", 0.8708, 0.2706, 0.2907], ["O", 0.9282, 0.3722, 0.1019], ["O", 0.4687, 0.0953, 0.2624], ["Si", 0.2363, 0.1388, 0.0168], ["Si", 0.837, 0.1476, 0.2473], ["Si", 0.7467, 0.578, 0.6012], ["Ti", 0.6153, 0.5968, 0.9035], ["O", 0.8805, 0.86, 0.8468], ["O", 0.6703, 0.6792, 0.3658], ["O", 0.143, 0.3731, 0.6415], ["O", 0.0313, 0.7557, 0.7344], ["O", 0.8423, 0.0585, 0.3481], ["N", 0.0679, 0.0011, 0.2802], ["O", 0.5544, 0.5251, 0.1839], ["O", 0.9892, 0.1338, 0.8521], ["O", 0.2373, 0.827, 0.2445], ["O", 0.3877, 0.6143, 0.6117], ["O", 0.9514, 0.4995, 0.9267], ["Si", 0.3066, 0.3627, 0.1429], ["Si", 0.0113, 0.4407, 0.8226], ["Si", 0.0532, 0.1086, 0.1887], ["Si", 0.6188, 0.3721, 0.6684], ["O", 0.0009, 0.006, 0.5318], ["O", 0.6972, 0.9201, 0.9423], ["O", 0.5888, 0.094, 0.8544], ["O", 0.68, 0.2379, 0.9871], ["N", 0.3055, 0.3085, 0.4963], ["O", 0.5089, 0.6302, 0.0075], ["O", 0.0712, 0.8232, 0.3863], ["Si", 0.3357, 0.7931, 0.1607], ["Si", 0.3851, 0.9256, 0.024], ["O", 0.1261, 0.0843, 0.6922], ["O", 0.0214, 0.5363, 0.7282], ["Si", 0.988, 0.5814, 0.2632], ["Ti", 0.7022, 0.9578, 0.4092], ["Si", 0.9689, 0.735, 0.071], ["Si", 0.9694, 0.3342, 0.2264], ["O", 0.3722, 0.662, 0.1738], ["O", 0.3497, 0.5319, 0.4056], ["O", 0.8429, 0.7817, 0.0433], ["O", 0.7126, 0.7127, 0.8743]]}, "notes_on_the_results": {"known_limit": "Against 12 measured cases on GaN and SiC, ten of this method's conduction edges were within about 0.8 eV, as often high as low. MgO's was about 3 eV too low, and that of an oxide of Al and Ti 1.5 eV too high. So a change in the barrier for electrons between insulators was no better than predicting none. "}, "run_times": ["r²SCAN and HSE06 on the channel's crystal in our DFT code (8 atoms): 8 s on 16 vCPUs (Intel Xeon).", "melt, quench and vibrations of the glass with PET-MAD, 6 runs (116 atoms): 2,760 to 3,113 s each on 4 vCPUs (AMD EPYC).", "r²SCAN relaxation of the glass in our DFT code, 6 runs (116 atoms): 142 to 260 s each on 16 vCPUs (AMD EPYC).", "levels of the glass in our DFT code, once with HSE06 and twice with dielectric-dependent PBE0, 6 runs (116 atoms): 180 to 379 s each on 16 vCPUs (AMD EPYC, Intel Xeon).", "melt and quench of the insulator on the channel with PET-MAD, 10 runs (290 atoms): 681 to 2,404 s each on 16 vCPUs (AMD EPYC, Intel Xeon).", "r²SCAN relaxation of the stack in our DFT code, 10 runs (386 atoms): 150 to 489 s each on 16 vCPUs (AMD EPYC, Intel Xeon)."]}